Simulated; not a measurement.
{"formula": "BiTa3O9", "space_group": "P2_1/m", "property": "band gap under pressure", "method": {"name": "r²SCAN, from cells of slightly less and more volume with the shape and atoms relaxed, at 0 K", "program": "dft", "known_error": "In our tests of r²SCAN on nine mostly stiff crystals without moments, the gap's dE/d ln V was on average 1.0 eV from the measured one and its dE/dP 7 meV per GPa, though a soft crystal's error per GPa can be many times that."}, "notes": ["The slopes leave out spin–orbit coupling, which can change them.", "The remaining notes are on the crystal's structure and ground state.", "With spin–orbit coupling a gap in r²SCAN is usually too narrow, so it needn't be nearer the real one than the gap without."], "caution": "Some of these results are doubtful; see the notes after them.", "values": {"gap_slope_with_pressure_meV_per_GPa": null, "gap_slope_with_log_volume_eV": null, "least_direct_gap_slope_with_log_volume_eV": null, "hydrostatic_bulk_modulus_GPa": 117}, "structure": {"cell": {"a": 5.393, "b": 7.545, "c": 8.25, "beta": 92.55}, "sites": [["Bi", "2e", 0.0409, 0.25, 0.438], ["Ta", "2a", 0, 0, 0], ["Ta", "4f", 0.4729, 0.0062, 0.6995], ["O", "2e", 0.087, 0.25, 0.9838], ["O", "2e", 0.3518, 0.25, 0.6601], ["O", "2e", 0.435, 0.25, 0.3122], ["O", "4f", 0.1573, 0.5563, 0.789], ["O", "4f", 0.2664, 0.537, 0.4681], ["O", "4f", 0.3176, 0.55, 0.1228]], "relaxed_in": "r²SCAN", "starting_structure": "a calculated one from the Alexandria database"}, "ground_state": {"method": "r²SCAN", "program": "dft", "energy_above_hull_meV_per_atom": 11, "band_gap_eV": 3.42, "band_gap_with_spin_orbit_eV": 3.22, "magnetic_order": "none"}, "notes_on_the_results": {"notes": ["With 2% less and more volume (steps of 0.02 in ln V), and the shape and atoms relaxed, the pressure changes by +2.65 and −2.02 GPa, which is a bulk modulus of 117 GPa. Each 1% of volume changes a by 0.24%, b by 0.33% and c by 0.43%, and the angles too.", "The r²SCAN gap changes by −9 meV when squeezed and by −33 meV when stretched. Those make no single slope. The squeezed side alone gives a dE/d ln V of 0.45 eV and the stretched side −1.66, and neither counts as a result.", "The least direct gap changes by +21 meV when squeezed and by −37 meV when stretched. Those make no single slope. The squeezed side alone gives a dE/d ln V of −1.05 eV and the stretched side −1.85, and neither counts as a result.", "The remaining notes are on the crystal's structure and ground state.", "Without spin–orbit coupling, a wide gap in r²SCAN of an oxide of Bi is typically within about 10% of the measured edge of absorption."]}, "run_times": {"this_property": ["r²SCAN relaxation in a fixed cell, 7 runs (26 atoms, 112 k-points): from 24 s (4 steps) to 42 s (7 steps) on 16 vCPUs (AMD EPYC), summing to 4.2 min.", "r²SCAN single point with band energies, 3 runs (26 atoms): from 7 s (24 k-points, bands at 52 k-points) to 10 s (36 k-points, bands at 55 k-points) on 16 vCPUs (AMD EPYC), summing to 26 s.", "Together these used 74 vCPU-minutes."]}}